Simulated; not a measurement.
{"formula": "K2TlPaSe4", "space_group": "P2/m", "property": "relaxed structure and formation energy", "method": {"name": "r²SCAN+rVV10", "program": "dft", "known_error": "On compounds of Pa to Cm in our tests, with or without rVV10, it missed over 50 measured formation enthalpies by 0.07 to 0.08 eV per atom and 147 volumes by 2.2% on average. Its competing phases and elements may have used any of our builds. Put on one zero, their energies agreed within 0.13 meV per atom in nine of ten, but about one magnetic run in fifty ended in another state."}, "notes": ["A learned potential took the relaxation's first steps, and DFT finished it. No distortion of lower symmetry was looked for, except any that an order of spins or orbitals brings, so the crystal may be unstable against one.", "The values with spin–orbit coupling rest on a further run, with no atom moved. All the others leave it out. With Pa to Cm we haven't tested the coupling's effect on the formation energy against measurement, and it can differ much between functionals and between programs.", "The hull is built from a list of measured and predicted phases of these elements, in the same method. Most of those were relaxed by a learned potential and then loosely by DFT, which in a few left the potential's cell as it was.", "In our tests the cohesive energies of Th to Cm missed by up to 1 eV per atom.", "Without spin–orbit coupling, which lowers free atoms of Tl, Pb, Bi and Po, the cohesive energy is too high.", "A label such as K1 counts that element's sites, in the structure's order.", "The formation energy is relative to bcc K, hcp Tl, tetragonal Pa and trigonal Se.", "Our list of phases has no other structure of this formula, so none was compared.", "Few compounds of Pa have been made, so a missing competing phase is likelier than usual.", "Protactinium has no stable isotope, so this crystal is radioactive.", "Without spin–orbit coupling, a narrow gap in r²SCAN+rVV10 of a compound of Sb, Te, Hg or Tl can be too wide as well as too narrow.", "With spin–orbit coupling a gap in r²SCAN+rVV10 is usually too narrow, so it needn't be nearer the real one than the gap without."], "structure": {"cell": {"a": 7.72, "b": 4.312, "c": 7.912, "beta": 108.02}, "sites": [["K", "1a", 0, 0, 0], ["K", "1f", 0, 0.5, 0.5], ["Tl", "1e", 0.5, 0.5, 0], ["Pa", "1g", 0.5, 0, 0.5], ["Se", "2m", 0.2891, 0, 0.7139], ["Se", "2n", 0.2942, 0.5, 0.2931]], "relaxed_in": "r²SCAN+rVV10", "before_relaxation": {"source": "a calculated one from the Alexandria database", "space_group": "P2/m", "cell": {"a": 7.868, "b": 4.369, "c": 8.01, "beta": 108.17}, "sites": [["K", "1a", 0, 0, 0], ["K", "1f", 0, 0.5, 0.5], ["Tl", "1e", 0.5, 0.5, 0], ["Pa", "1g", 0.5, 0, 0.5], ["Se", "2m", 0.292, 0, 0.7117], ["Se", "2n", 0.298, 0.5, 0.2959]]}}, "values": {"formation_energy_eV_per_atom": -1.372, "energy_above_hull_meV_per_atom": 15, "cohesive_energy_eV_per_atom": 4.11, "band_gap_eV": 0.85, "gap_is_direct": false, "least_direct_gap_eV": 1.03, "density_g_per_cm3": 5.5, "volume_Å3_per_atom": 31.31, "magnetic_order": "none", "formation_energy_with_spin_orbit_eV_per_atom": -1.364, "band_gap_with_spin_orbit_eV": 0.61, "least_direct_gap_with_spin_orbit_eV": 0.87, "dimensions_of_bonding": 3, "is_polar": false, "nearest_neighbours_Å": {"Pa–Se": 2.69, "K–Se": 3.18, "Tl–Se": 3.18}, "neighbours": {"K1": "6 Se (4 at 3.45 and 2 at 3.64 Å) [KSe₆ octahedron, angles 77 to 103°]", "K2": "6 Se (2 at 3.18 and 4 at 3.19 Å) [KSe₆ octahedron, angles 77 to 103°]", "Tl": "6 Se (4 at 3.18 and 2 at 3.19 Å) [TlSe₆ octahedron, angles 75 to 105°]", "Pa": "6 Se (2 at 2.69 and 4 at 2.87 Å) [PaSe₆ octahedron, angles 83 to 97°]", "Se1": "1 Pa at 2.69 Å, 2 Tl at 3.18 Å and 3 K (2 at 3.19 and 1 at 3.64 Å)", "Se2": "2 Pa at 2.87 Å (97° apart), 3 K (1 at 3.18 and 2 at 3.45 Å) and 1 Tl at 3.19 Å"}, "lowest_mixture_of_other_formulas": [{"formula": "K3PaSe4", "space_group": "P2/c", "share_of_atoms": 0.667, "formation_energy_eV_per_atom": -1.612, "structure_is_by_analogy": true}, {"formula": "Tl3PaSe4", "space_group": "Cmmm", "share_of_atoms": 0.333, "formation_energy_eV_per_atom": -0.936, "structure_is_from": "Alexandria"}], "energy_above_that_mixture_meV_per_atom": 15}, "notes_on_the_results": {"notes": ["Through its 6 Se, Tl shares edges with 2 Tl and 4 Pa. Through its 6 Se, Pa shares edges with 4 Tl and 2 Pa. That count leaves out K.", "No moments survive from a start with parallel spins.", "The band gap is indirect, from the zone-boundary point k = (0, 0, 0.5) to the zone-boundary point k = (0.5, 0.5, −0.5). The least direct gap lies at the zone-boundary point k = (0, 0, 0.5). Here k is in the reciprocal axes of the conventional cell.", "Spin–orbit coupling changes the gap by at most a third, and on average narrows the direct gaps by under a third of the least one, so the bands are taken not to be inverted by it."]}, "run_times": {"relaxation_and_ground_state": ["The learned potential PET-MAD, first guess at the structure, which DFT may not use (8 atoms): 15 s on 4 vCPUs (AMD EPYC).", "r²SCAN+rVV10 single point, 2 runs (8 atoms): 6 s (54 k-points) and 20 s (36 k-points, spin-polarised) on 4 vCPUs (AMD EPYC).", "r²SCAN+rVV10 relaxation, 2 runs (8 atoms): 7 s (144 k-points, 2 steps) and 14 s (72 k-points, 8 steps) on 16 vCPUs (Intel Xeon).", "r²SCAN+rVV10 single point with band energies (8 atoms, 100 k-points, bands at 162 k-points): 11 s on 16 vCPUs (Intel Xeon).", "r²SCAN+rVV10 single point with band energies (8 atoms, 100 k-points, bands at 31 k-points): 29 s on 4 vCPUs (Intel Xeon).", "r²SCAN+rVV10+SOC single point with band energies, 2 runs (8 atoms, 54 k-points): 9 s (with a search for the band edges over many further k-points) and 12 s (bands at 11 k-points) on 16 vCPUs (Intel Xeon).", "Together these used 19 vCPU-minutes."]}}